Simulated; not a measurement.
{"formula": "Ba2Au6InSi", "space_group": "R-3m", "property": "plasma frequency and Fermi velocity", "method": {"name": "r²SCAN", "program": "The DFT code and BoltzTraP2 26.3.1", "known_error": "In our tests on 28 metals, its plasma frequencies missed the measured ones by 13% in the median and were mostly too high, most of all in the magnets Fe and FeSn, at 1.7 and 2.6 times the measured."}, "notes": ["BoltzTraP2 interpolated the bands from 670 irreducible k-points. The sums over the Fermi surface are at 300 K, without spin–orbit coupling. The plasma frequency is Drude's, unscreened. All electrons are taken to have one mean free path λ, which isn't calculated. Correlations that make electrons heavier are left out."], "structure": {"cell": {"a": 6.785, "c": 18.81}, "sites": [["Ba", "6c", 0, 0, 0.2835], ["Au", "18h", 0.1445, 0.8555, 0.1134], ["In", "3a", 0, 0, 0], ["Si", "3b", 0, 0, 0.5]], "relaxed_in": "r²SCAN", "starting_structure": "a calculated one from the Alexandria database"}, "values": {"plasma_frequency_eV": 3.88, "rms_fermi_velocity_1e5_m_per_s": 6.59, "resistivity_times_mean_free_path_1e-16_ohm_m2": 23.0, "lowest_plasma_frequency_eV": 3.22, "highest_plasma_frequency_eV": 4.18, "resistivity_times_mean_free_path_along_best_axis_1e-16_ohm_m2": 20.5, "resistivity_times_mean_free_path_along_worst_axis_1e-16_ohm_m2": 30.5}, "ground_state": {"method": "r²SCAN", "program": "dft", "energy_above_hull_meV_per_atom": 58, "magnetic_order": "none"}, "notes_on_the_results": {"notes": ["The plasma frequency is 4.18 eV in the ab plane and 3.22 along c, with a root mean square of 3.88. On their own k-mesh, these sums have 0.33 states per eV and atom at the Fermi level.", "The resistivity times λ is 20.5 × 10⁻¹⁶ Ω m² in the ab plane and 30.5 along c, with a harmonic mean of 23.0."]}, "run_times": {"this_property": ["r²SCAN single point with band energies (10 atoms, 6×6×6 k-mesh, bands at 44 k-points): 21 s on 4 vCPUs (AMD EPYC).", "r²SCAN single point with band energies, 6 runs (10 atoms, 6×6×6 k-mesh): from 11 s (bands at 111 k-points) to 36 s (bands at 320 k-points) on 16 vCPUs (AMD EPYC), summing to 2.2 min.", "BoltzTraP2, band interpolation and Boltzmann transport, 4 runs (10 atoms, 5 bands): from 6 s (111 irreducible k-points) to 8 s (670 irreducible k-points) on 4 vCPUs, summing to 27 s.", "Together these used 38 vCPU-minutes."]}}